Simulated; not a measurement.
{"formula": "NaPb2MnCl8", "space_group": "P2/m", "property": "magnetic ground state among collinear orders", "method": {"name": "r²SCAN+U+rVV10 (U = 1.7 eV on Mn)", "program": "dft", "known_error": "On oxides and halides with a U in our tests, it told rightly whether a magnet has a net moment or is an antiferromagnet in 158 of 184, missed measured ordered moments by 0.3 μB on average, and gave an order to 10 of 11 that really have none. Its competing phases and elements may have used any of our builds. Put on one zero, their energies agreed within 0.13 meV per atom in nine of ten, but about one magnetic run in fifty ended in another state."}, "notes": ["The moments are spins alone, and a site's is that within a sphere whose radius is about 0.4 of its atom's shortest bond.", "A label such as Cl1 counts that element's sites, in the structure's order.", "The values with spin–orbit coupling rest on a further run, with no atom moved and the spins started along c. All the others leave it out.", "The polarisation is averaged over about 0.1 eV."], "caution": "Some of these results are doubtful; see the notes after them.", "structure": {"cell": {"a": 6.164, "b": 8.179, "c": 6.448, "beta": 91.19}, "sites": [["Na", "1a", 0, 0, 0], ["Pb", "2l", 0.5, 0.2552, 0.5], ["Mn", "1b", 0, 0.5, 0], ["Cl", "2m", 0.2576, 0, 0.66], ["Cl", "2n", 0.2254, 0.5, 0.6864], ["Cl", "4o", 0.2248, 0.2798, 0.1463]], "relaxed_in": "r²SCAN+U+rVV10 (U = 1.7 eV on Mn)", "starting_structure": "a calculated one from the Alexandria database"}, "values": {"magnetic_order": "ferromagnetic", "kind_of_order_is_decided_in_this_method": false, "net_moment_μB_per_formula_unit": 4.0, "magnetisation_T": 0.14, "site_moments_μB": {"Pb": -0.04, "Mn": 4.19, "Cl1": -0.04, "Cl2": -0.04, "Cl3": -0.05}, "spin_polarisation_at_fermi_level_percent": 94, "whole_band_gap_of_the_insulating_spin_eV": 3.69, "with_spin_orbit": {"sizes_of_spin_moments_μB": {"Mn": 4.19}, "net_spin_moment_μB_per_formula_unit": 4.0}, "without_it_on_the_same_k_points": {"sizes_of_spin_moments_μB": {"Mn": 4.19}, "net_spin_moment_μB_per_formula_unit": 4.0}, "list_of_orders": [{"order": "parallel spins", "energy_meV_per_magnetic_atom": 0}, {"order": "spins opposed in none of the Mn–Mn pairs at 6.16 Å, none at 6.45 Å and half at 8.18 Å", "energy_meV_per_magnetic_atom": 0.1}, {"order": "spins opposed in none of the Mn–Mn pairs at 6.16 Å, none at 6.45 Å and all at 8.18 Å", "energy_meV_per_magnetic_atom": 0.8}, {"order": "spins opposed in all of the Mn–Mn pairs at 6.16 Å, all at 6.45 Å and none at 8.18 Å", "energy_meV_per_magnetic_atom": 51}]}, "ground_state": {"method": "r²SCAN+U+rVV10", "program": "dft", "energy_above_hull_meV_per_atom": 68}, "notes_on_the_results": {"notes": ["By their coarse meshes of k-points, the list's energies can be several meV off.", "The magnetic order is undecided, since the lowest states are too close to rank with confidence. One of them has opposed spins and no net moment, and the values are for another.", "This is the lowest state found from 13 collinear starts. The list's distances and energies, per Mn, are from rougher runs with fewer k-points, on the structure relaxed from parallel spins. With the full k-points, and relaxed only where that promised a gain, the best other state lies 0.4 meV per Mn higher. The list leaves out further states, from +55 up.", "The electrons with a U may settle in several states, and this is the lowest that a search found in this cell.", "The ground state's Fermi level lies about 0.5 eV below a gap of about 3.1 eV, with 1 hole between them for every 12 atoms. It is a half-metal, with its gap in the minority spin. The polarisation's average reaches an edge of that gap, so the polarisation isn't a half-metal's 100% in the other spin, and the crystal may only be near one.", "The crystal comes out as a metal with its U, which suits insulators: a U favours moments, and an order of charges or orbitals that would open a gap can be missed."]}}